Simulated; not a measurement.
{"formula": "Cr3IrN", "space_group": "Pm-3m", "property": "Mössbauer parameters", "of": {"nucleus": "193Ir"}, "method": {"name": "r²SCAN", "program": "dft", "known_error": "These runs use the DFT code's usual PAW data, as the ground state did."}, "notes": ["The hyperfine field rests on the calculated magnetic order, leaves out its orbital and dipolar parts, which can be as large, and isn't given as a value. It has hardly been tested at this nucleus, and may be several times off.", "Spin–orbit coupling is left out, which can move the gradients at and beside Ir. In our tests it moved some heavy elements' by next to nothing, and Bi's in Bi₂Se₃ by over half.", "The gradients are those of the magnetic state, whose order, uneven filling of the orbitals or slight distortion can give a site a gradient or an asymmetry that the structure's symmetry forbids.", "The remaining notes are on the crystal's structure and ground state.", "r²SCAN can give a metal moments that are too large, or that the real one lacks, and can choose the wrong order.", "r²SCAN puts the magnetic metals Cr, Fe and Co too low in energy beside many of their compounds, so this crystal's energy above the hull may be too high."], "caution": "The crystal's structure or ground state is in some doubt; see the notes after the results.", "values": {"sites": {"Ir": {"isomer_shift_mm_per_s": 0.91, "quadrupole_splitting_mm_per_s": 0.79, "Vzz_1e21_V_per_m2": 5.13, "asymmetry": 0, "Vzz_axis": "along ⟨100⟩", "contact_hyperfine_field_T": null}}}, "structure": {"cell": {"a": 3.879}, "sites": [["Cr", "3c", 0, 0.5, 0.5], ["Ir", "1a", 0, 0, 0], ["N", "1b", 0.5, 0.5, 0.5]], "relaxed_in": "r²SCAN", "starting_structure": "a calculated one from the Materials Project"}, "ground_state": {"method": "r²SCAN", "program": "dft", "energy_above_hull_meV_per_atom": 94, "magnetic_order": "ferrimagnetic"}, "notes_on_the_results": {"notes": ["The parameters are for atoms at rest. Velocities are for the γ ray of 73 keV. The splitting has the sign of eQVzz, for the ground level's tabulated quadrupole moment Q of +751 mb (Stone, IAEA, INDC(NDS)-0833, 2021).", "At Ir the calculation gives a contact hyperfine field of −54.0 T, counted as positive along the crystal's net spin moment.", "By Löwdin's projections in the DFT code, Ir's d orbitals hold 8.05 electrons, and dxy + dx²−y² − (dxz + dyz)/2 − dz² is +0.05, with z along the axis of Vzz. These counts move charge from anions to cations, so they compare only between sites with like neighbours, and to about 0.03 electron. A positive imbalance makes Vzz more positive, but uneven p orbitals, which aren't counted, often outweigh it.", "The isomer shift is against Ir metal, from the density at the nucleus by a straight line that is fitted to the measured shifts of 7 sites. So few sites make the known error itself unsure, and five of them are complex ions, which we calculated in salts of our own choice.", "The structure's symmetry would allow no gradient at Ir, but the magnetic order, or a distortion too slight to be shown, breaks that symmetry.", "The remaining notes are on the crystal's structure and ground state.", "In its magnetic order, a distortion strains the crystal by up to 0.2%, which is averaged out in the structure that is given."]}, "run_times": {"this_property": ["r²SCAN single point with electric field gradients (5 atoms, 6,750 k-points, spin-polarised): 1.9 min on 4 vCPUs (Intel Xeon).", "r²SCAN single point with electric field gradients on a coarser k-mesh as a check (5 atoms, 3,136 k-points, spin-polarised): 42 s on 4 vCPUs (Intel Xeon).", "r²SCAN single point (5 atoms, 1,458 k-points, spin-polarised): 43 s on 4 vCPUs (AMD EPYC).", "Together these used 13 vCPU-minutes."]}}